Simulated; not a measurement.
{"formula": "K3PdH3", "space_group": "P4_2/mnm", "property": "band gap", "method": {"name": "HSE06, without phonons or spin–orbit coupling, but for the values that name the coupling", "program": "dft", "known_error": "In our tests on nine compounds of Pd, Pt or Ir without moments, none an oxide, fluoride or chloride, HSE06 missed the measured gap by 0.3 eV on average, either way."}, "structure": {"cell": {"a": 10.744, "c": 10.26}, "sites": [["K", "4f", 0.2063, 0.2063, 0], ["K", "4g", 0.2045, 0.7955, 0], ["K", "16k", -0.0042, 0.2502, 0.2899], ["Pd", "2a", 0, 0, 0], ["Pd", "2b", 0, 0, 0.5], ["Pd", "4c", 0, 0.5, 0], ["H", "4e", 0, 0, 0.1636], ["H", "4f", 0.3897, 0.3897, 0], ["H", "8i", -0.0005, 0.3451, 0], ["H", "8j", 0.245, 0.245, 0.2553]], "relaxed_in": "r²SCAN", "starting_structure": "a measured one, of the deuterated compound, from the Crystallography Open Database"}, "values": {"band_gap_eV": 2.49, "gap_type": "direct", "valence_top_at": "Γ", "conduction_bottom_at": "Γ", "least_direct_gap_eV": 2.49, "band_gap_with_spin_orbit_eV": 2.46}, "ground_state": {"method": "r²SCAN", "program": "dft", "energy_above_hull_meV_per_atom": 12, "band_gap_eV": 2.06, "magnetic_order": "none"}, "notes_on_the_results": {"notes": ["The gap with spin–orbit coupling is HSE06's, less the 0.03 eV that the coupling takes from the gap in r²SCAN on this structure."]}, "run_times": {"this_property": ["HSE06 single point with band energies (56 atoms, 4 k-points, bands at 4 k-points): 42 s on 32 vCPUs (AMD EPYC).", "r²SCAN+SOC single point with band energies (56 atoms, 3×3×3 k-mesh, with a search for the band edges over many further k-points): 60 s on 16 vCPUs (AMD EPYC).", "Together these used 38 vCPU-minutes.", "Of these, the runs added for a study of the band edges with spin–orbit coupling (methods run: r²SCAN+SOC) used 16 vCPU-minutes.", "A calculation may also rest on runs that weren't added for it."]}}